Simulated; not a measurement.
{"material": "amorphous Zr₅₁Si₄₉ oxide", "nominal_atomic_percent": {"O": 66.67, "Si": 16.33, "Zr": 17.0}, "how_its_cells_were_made": "The learned potential PET-MAD-S 1.6 cooled 6 melts of about 100 atoms (starting temperature 3800 to 4300 K) at 84 to 94 K/ps, with its pressure corrected to DFT's, to 45% of their starting temperature, and then to 300 K in a few ps. VASP, in r²SCAN+rVV10 without spin, then relaxed each glass's atoms and volume at 0 K. Springs kept the hot anions from pairing. So fast a quench leaves more disorder than a real glass has, and the composition may really crystallise or unmix.", "cell": "Number 2 of 6. One cell's values scatter about the glass's.", "atoms_in_the_cell": {"O": 66, "Si": 16, "Zr": 17}, "structure": {"method": "A learned potential's quench, last relaxed in r²SCAN+rVV10 by our DFT code.", "cubic_cell_side_angstrom": 10.865, "positions_angstrom": {"O": [[7.7, 8.96, 5.2], [2.56, 7.72, 7.32], [8.8, 6.42, 8.66], [8.68, 6.66, 5.88], [0.04, 3.85, 0.47], [8.08, 5.53, 3.38], [2.14, 3.0, 1.93], [0.28, 1.49, 3.11], [9.34, 3.3, 2.66], [1.57, 3.09, 4.46], [7.12, 0.91, 6.62], [0.27, 9.45, 2.34], [3.91, 4.94, 8.63], [7.83, 4.26, 0.82], [4.66, 0.53, 0.66], [6.31, 5.33, 5.08], [1.79, 7.52, 1.38], [1.31, 6.78, 9.63], [1.02, 9.24, 8.85], [8.82, 10.13, 1.37], [9.91, 1.26, 0.08], [9.8, 7.37, 2.27], [1.26, 0.49, 6.52], [7.76, 4.65, 7.37], [5.52, 7.24, 6.84], [3.84, 5.42, 5.98], [7.2, 0.04, 9.79], [8.6, 0.99, 3.89], [10.81, 8.27, 4.87], [3.52, 9.73, 2.46], [9.21, 6.13, 10.86], [7.3, 1.77, 1.27], [10.01, 2.14, 6.33], [6.4, 3.55, 3.06], [1.37, 5.02, 7.34], [3.0, 3.14, 7.07], [5.69, 3.16, 6.81], [1.83, 3.49, 9.44], [3.16, 9.83, 5.21], [5.89, 6.28, 1.02], [10.67, 4.76, 5.28], [9.98, 8.56, 10.78], [7.2, 8.01, 2.45], [1.51, 0.85, 9.67], [2.99, 1.07, 3.59], [5.42, 3.37, 0.52], [9.78, 3.75, 8.56], [2.49, 5.17, 0.56], [8.16, 3.4, 5.11], [5.31, 8.88, 0.78], [5.07, 7.8, 4.22], [4.0, 1.07, 6.24], [10.02, 0.84, 8.42], [6.26, 5.4, 9.27], [4.64, 1.79, 8.76], [2.94, 9.68, 10.64], [3.77, 7.03, 10.42], [3.15, 10.33, 8.02], [7.38, 2.72, 9.21], [9.62, 10.48, 6.14], [5.42, 10.84, 4.05], [2.19, 6.66, 4.49], [7.48, 7.99, 10.6], [0.61, 5.25, 2.48], [8.99, 8.84, 8.62], [10.85, 7.25, 7.41]], "Si": [[1.8, 2.06, 3.21], [1.34, 4.3, 1.34], [7.25, 4.37, 4.19], [2.51, 4.22, 8.22], [1.29, 7.72, 8.29], [6.72, 3.27, 1.51], [9.88, 8.87, 1.54], [8.9, 7.57, 9.86], [2.83, 10.85, 6.53], [3.86, 10.57, 3.8], [10.53, 0.68, 6.86], [4.09, 9.91, 0.92], [2.29, 6.79, 0.07], [6.47, 7.8, 1.02], [2.18, 10.3, 9.35], [4.41, 2.27, 7.25]], "Zr": [[9.43, 5.29, 1.81], [4.74, 5.31, 10.6], [1.98, 4.88, 5.39], [6.95, 7.27, 4.31], [8.12, 4.68, 9.61], [9.22, 1.24, 2.0], [0.19, 2.4, 9.7], [9.51, 8.47, 6.3], [7.24, 0.01, 4.92], [0.84, 7.63, 3.19], [3.84, 7.48, 5.75], [7.9, 2.6, 7.26], [10.16, 2.96, 4.46], [5.89, 1.45, 10.27], [5.66, 5.32, 7.2], [9.8, 5.45, 7.06], [9.03, 10.43, 9.91]]}}, "density": {"method": "The volume that VASP's r²SCAN+rVV10 gave after the learned potential's quench.", "known_error": "It was 4% from the measured density (root mean square) in 45 oxide glasses and dense films.", "g_per_cm3": 3.96}, "thermal_conductivity": {"method": "Calculated by the harmonic theory of Allen and Feldman, in r²SCAN+rVV10 without spin, by our plane-wave PAW DFT code. That relaxed the cell's atoms again at its volume, to 0.003 eV/Å, and found its force constants by perturbation theory, at 500 eV and Γ. They were interpolated to 4×4×4 wavevectors, with the long-ranged forces of the Born charges. A mode's diffusivity sums its couplings to the others by the heat flux, and we gave that sum's delta function a Gaussian's standard deviation of 1.3 meV, which is four spacings of the lower half of the modes. The modes have Bose–Einstein statistics, and the structure is frozen at every temperature. Anharmonicity, the long free paths of sound waves, any electrons' heat and a film's interfaces are left out.", "known_error": "It usually reads low, and it failed its check on films. For about 55 bulk oxide glasses at room temperature, it gave a median 0.8 of the measured value, and 0.65 to 1.1 for eight in ten. About a quarter of those were measured as diffusivities, which we multiplied by our own heat capacities. For 19 oxide and nitride films the median was 0.8 too, but that range was 0.5 to 1.6, and it predicted the changes between one laboratory's films no better than assuming none. In–Zn and In–Ga–Zn oxides read 0.45 to 0.75, and no oxide of Hf or Zr could be checked. Other temperatures are nearly unchecked, and the cold values can be much lower still, as Si₃N₄'s was at 100 K.", "at_300_k_w_per_m_k": 0.829, "along_x_y_and_z_at_300_k_w_per_m_k": [0.783, 0.839, 0.866], "by_temperature_w_per_m_k": {"100 K": 0.399, "150 K": 0.562, "200 K": 0.68, "250 K": 0.766, "300 K": 0.829, "400 K": 0.913, "500 K": 0.963, "600 K": 0.995}}, "dielectric_response": {"method": "Perturbation theory in r²SCAN+rVV10 by our DFT code, on a shifted 2×2×2 mesh, with the ions' part from the harmonic modes at Γ. One soft mode can dominate that part in a cell.", "known_error": "These weren't themselves checked against measurements. In 356 oxide cells both constants were a median 2% above those of a method in VASP, whose static constant erred by about 25% against measured oxides. That one was 1.6 to 1.8 times too high for five of nine films with much La or Zr, and only 0.4 to 0.6 of the four highest measured constants, those of Nb₂O₅, SrTa₂O₆, LaLuO₃ and a bismuth borate.", "electronic_dielectric_constant": 3.42, "static_dielectric_constant": 11.6, "mean_born_charges_e": {"O": -2.12, "Si": 3.54, "Zr": 4.88}}, "run_times": ["r²SCAN+rVV10 relaxation, perturbation theory with a field and Allen–Feldman sums in our DFT code (99 atoms): 489 s on 16 vCPUs (AMD EPYC)."]}